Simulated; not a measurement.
{"fragment": "SiH3SiH2SiH2", "formula": "Si3H7", "covered_by": "Pt*, 28 in the cell, or 17.7 a nm²", "face": "PtSi(011)", "about": "Part of a network of reactions for the thermal atomic layer deposition of PtSi on itself. The slab was cut from the crystal at rev-vdW-DF2's lattice (a = 5.657, b = 3.626, c = 5.967 Å), and is 8.2 Å thick, with its lowest 50% of atoms held and Si outermost. In rev-vdW-DF2 it had the lowest surface energy of 37 endings of 9 low-index faces that aren't polar, each in its smallest cell, at chemical potentials midway between those of the film's equilibria with its two neighbouring solids. In rev-vdW-DF2's tests of this slab with Cl, CO and an adatom, a finer k-mesh than the energies' moved an energy of adsorption by up to 0.02 eV (1.4%), and more held layers by 0.11 eV (9.7%), where the percentages are of those energies' mean size.", "method": "Plane-wave PAW DFT in our DFT code. rev-vdW-DF2 made the structures and vibrations, from starts that learned potentials proposed, and r²SCAN+rVV10, optB88-vdW and RPBE are single points on those structures. optB88-vdW is close kin to rev-vdW-DF2, so their agreement shows little. RPBE has no dispersion, so it binds large fragments too weakly, to the slab and to each other. A star marks what is adsorbed. Energies are electronic, with no zero-point energy unless they say so. PET-MAD ran with D3 dispersion. The slab is Pt48Si48, with its lowest 48 atoms held, in a cell of 1.58 nm² by 27.5 Å, with a dipole correction. Its k-mesh is 2×2 shifted for structures and 2×2 shifted for energies, which are extrapolated from a Gaussian smearing of 0.2 eV. Each energy had a search for lower electronic states. rev-vdW-DF2's also tested for a magnet, and the other methods have spin only where it found one. In a bond or a structure the slab's atoms are marked (s) and the layer's (l), and z is from the slab's highest atom under the layer alone. Atoms count as bonded within 1.22 times the sum of their covalent radii plus 0.1 Å, and hollows of different stacking aren't told apart. The layer serves as the surface. Its atoms stay near their places in the lowest arrangement found in which all touch the slab, and none of the slab's moves by over about 1.8 Å. Each energy is taken against that layer alone. Whatever the equation names is added to the whole layer. Whether such a layer would form, or last at a process's temperature, isn't tested here.", "the_layer_alone_in_rev-vdW-DF2": {"copies_by_their_bonds": {"Pt to 1 Si": 14, "Pt to 1 Pt and 2 Si": 4, "Pt to 2 Pt and 1 Si": 4, "Pt to 1 Pt and 1 Si": 4, "Pt to 3 Pt and 2 Si": 2}, "contacts_of_bonding_length_between_copies": {"Pt–Pt": 84}, "it_rebuilds_the_face": "It moves atoms of the slab by up to about 1.1 Å."}, "known_errors": ["Against 9 binding energies of H, O and small molecules on Ru, Rh and Ir, derived from measurements, the mean absolute error was 0.33 eV (29% of the mean size) in rev-vdW-DF2, 0.49 (43%) in r²SCAN+rVV10, 0.33 (29%) in optB88-vdW and 0.29 (25%) in RPBE. In rev-vdW-DF2, all of them were too strong. RPBE's error is mostly that of NH₃ and two alkanes, which it binds too weakly or not at all. In rev-vdW-DF2, 7 differences between them of over 0.2 eV (0.61 on average) were 25% off, and 100% had the right sign. So rev-vdW-DF2 missed our pass mark (0.2 eV and 25%, with differences under 50% off and 85% right in sign). Trends between faces are barely tested. No measured case had a halogen, a precursor or a large ligand, or was on Mo or a compound.", "That check is of clean faces. Among spectators only two values were checked, water's binding among O on Ru and CO's barrier to burning among O on Rh (with 0.44 of a layer, against the measured 0.5), and the mean absolute error was 0.18 eV (20% of the mean size) in rev-vdW-DF2, 0.33 (37%) in r²SCAN+rVV10, 0.18 (21%) in optB88-vdW and 0.27 (30%) in RPBE. These are too few for a pass.", "A lower arrangement may exist. A fragment that is no step's reactant has seldom had such a start.", "Of 161 random states and tops on covered faces, a search twice as long from another seed found one lower by over 0.1 eV for 29 (18%), by 1.12 eV at most, and only a higher one for 25. It found one for 1 of the 2 that had none.", "In 14 random cases with no spin in the narrower cells, VASP's r²SCAN+rVV10 gave the saddles' heights over their two ends within 0.008 eV of this program's on average (1.0% of their mean size), and 0.04 eV at worst."], "search": "The learned potential PET-MAD relaxed 112 starts. Another learned potential relaxed the lowest again, with more starts. DFT relaxed 2 of the proposed structures.", "outcome": "No minimum was found in which it and the layer both stay whole. In rev-vdW-DF2 the lowest of the starts that broke gave SiHSiH* + SiH2* + 3 H*.", "run_times": ["a search for a fragment's layers with the learned potential PET-MAD (128 atoms): 9,086 s on 16 vCPUs (AMD EPYC).", "anneals by molecular dynamics, and relaxations with a learned potential, and not DFT (124 atoms): 121 s on one shared H100.", "relaxations with a learned potential, and not DFT, 2 runs (124 to 134 atoms): 1 to 49 s each on one shared H100.", "rev-vdW-DF2 relaxation of a slab in our DFT code, 6 runs (124 to 134 atoms): 258 to 610 s each on 16 vCPUs (AMD EPYC).", "rev-vdW-DF2 single point on a slab in our DFT code, with a search for lower electronic states, 3 runs (124 atoms): 82 to 1,051 s each on 16 vCPUs (AMD EPYC, Intel Xeon).", "a search for a fragment's poses with the learned potential PET-MAD (134 atoms): 1,449 s on 16 vCPUs (AMD EPYC).", "r²SCAN+rVV10 single point on a slab in our DFT code, with a search for lower electronic states (124 atoms): 641 s on 16 vCPUs (Intel Xeon).", "optB88-vdW single point on a slab in our DFT code, with a search for lower electronic states (124 atoms): 150 s on 16 vCPUs (Intel Xeon).", "RPBE single point on a slab in our DFT code, with a search for lower electronic states (124 atoms): 66 s on 16 vCPUs (Intel Xeon)."]}